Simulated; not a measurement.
{"what": "The passage of one Mo atom through monolayer 1H-WS₂ with one W vacancy.", "series": ["Metals through monolayer 1H-WS₂ with one W vacancy (the metal changes)", "Mo through openings in monolayer 1H-WS₂ (the opening changes)", "Mo through sheets with one metal vacancy (the sheet changes)"], "method": "Plane-wave PAW DFT in our DFT code, with a smooth cutoff about 450 eV, Gaussian smearing of 0.01 eV, a dipole correction and a search for lower electronic states at each minimum and top. Structures, and every value that names no other method, are from r²SCAN+rVV10 on Γ alone, at its own lattice constant. The values of HSE06+rVV10, rev-vdW-DF2, RPBE are single points at those structures, and not their own minima or saddles. HSE06's rVV10 has our DFT code's own fitted damping. RPBE has no dispersion. Each value under energies includes the change that r²SCAN+rVV10 gave on a Γ-centred 3×3 k-mesh. The periodic cell is neutral, with one guest, and the sheet free-standing, with no substrate, metal film or field. Energies are static, with no zero-point or thermal terms, and with collinear spin and no spin–orbit coupling.", "search": "The learned potential PET-MAD-S 1.6 proposed the structures: it dropped the atom on up to ten spots of each face (or of one, where they're alike) and put it at 16 random places in the sheet, all within 2.4 Å of the defect's middle. The minima and tops given here were then relaxed in r²SCAN+rVV10, with every atom free and the cell fixed, the tops by a climbing elastic band. The atom was also dropped into the widest channel in r²SCAN+rVV10 itself. The path is the lowest over all those hops, which may be joined through copies by symmetry. Hops that looked far lower than the highest weren't climbed. No path was tried on which the atom stays behind in place of one of the sheet's, so a lower route may exist.", "lab_check": "The barriers are unchecked, as we found no measured one for a metal's passage through a known opening. Against related measurements, mostly on supported sheets or bulk crystals, r²SCAN+rVV10 missed two of our marks. Taking a top under the free atom's energy plus 0.3 eV as passable, it gave 4 of 5 reported outcomes (3 of them inferred with DFT's help), but not the only one that was blocked, Au at bilayer silica. For K on graphene it gave a binding 46% (0.46 eV) stronger, and a height just over 7% lower, than those on graphite, against marks of 25% and 7%. It met our marks on 6 bond lengths in graphene's holes (1.2% off on average; 4 are EXAFS fits of N-doped carbon powders) and on adatoms' sites and magnetism (5 of 6 right, but not Co's site).", "known_errors": "The search can miss a lower path or minimum. A second one, with other random starts and twice the effort, moved 5 of 58 random cases' barriers by over 0.1 eV: one down by 0.4 eV (53%), and four up by 8 to 14%. Another learned potential led DFT to a barrier over 0.1 eV lower in 2 of 27 (by 4 to 5%), and to such a deeper minimum in 1 of 28 (by 7% of its binding). Cells about twice as large moved 10 barriers by 0.05 eV on average (1.5% of their mean, but 45% of the smallest), and their binding energies by up to 7%, though the cases that depend most on the k-mesh weren't among them. In 4 cases VASP, on the same structures, differed by up to 0.02 eV in the barrier (at most 8%) and up to 0.13 eV in the binding energy (29% of that one).", "definitions": "A minimum counts if the guest has pulled none of the sheet's atoms from its place and lies within 3.2 Å of the defect's axis, or else only where no other was found. A landing is the lowest such one that an atom dropped from that side relaxed into, which can lie within the sheet, or at which the proposed paths stopped at over 2.1 Å from the middle on that side, if the way from there has the same top. A barrier is the path's top over that landing, so it leaves out the energy to get away again afterwards. The binding energy is the free atom's and the empty sheet's, less that of the deepest minimum that counts, which needn't lie on the path. A height is over the sheet's middle plane, as that lies about the atom. The solid metal is bcc Mo.", "empty_sheet": {"cell": "W26S54", "unstrained_lattice_constant_A": 3.17, "faces_are_alike": true, "widest_straight_channel_radius_to_the_nuclei_A": 1.91, "cell_moment_muB": {"r²SCAN+rVV10": 0.0, "HSE06+rVV10": 0.0, "rev-vdW-DF2": 0.0, "RPBE": 0.0}, "highest_filled_and_lowest_empty_level_from_the_upper_vacuum_eV": {"r²SCAN+rVV10": [-5.85, -5.22], "HSE06+rVV10": [-6.18, -5.13]}, "about": "This is the lowest form that was found from starts near the plain cut. One whose atoms have hopped to other sites could be lower.", "largest_move_as_the_opening_relaxed_A": 0.09}, "free_atom_moment_muB": {"r²SCAN+rVV10": 6.0, "HSE06+rVV10": 6.0, "rev-vdW-DF2": 6.0, "RPBE": 6.0}, "outcome": "From above the atom relaxes as far as it does from below, so no barrier was found on the way in. What holds it back is the depth of its minimum. In r²SCAN+rVV10 the opening holds the atom 12.3 eV more tightly than the perfect sheet does, so getting away costs more than passing.", "energies": {"barrier_from_above_eV": {"r²SCAN+rVV10": 0.0}, "binding_energy_eV": {"r²SCAN+rVV10": 13.1, "HSE06+rVV10": 13.76, "rev-vdW-DF2": 13.55, "RPBE": 12.24}, "deepest_minimum_over_the_solid_metal_eV": {"r²SCAN+rVV10": -7.11}, "deepest_minimum_over_an_adatom_on_the_perfect_sheet_eV": {"r²SCAN+rVV10": -12.29, "HSE06+rVV10": -12.97, "rev-vdW-DF2": -12.58, "RPBE": -11.93}}, "agreement": {"binding_energy": "The 4 functionals span 1.52 eV (12% of r²SCAN+rVV10's value), and agree on the sign."}, "landing_from_above": {"height_A": -0.0, "nearest_neighbours_A": {"S": [2.41, 2.41, 2.41, 2.41, 2.41, 2.41], "W": [3.17, 3.17, 3.17, 3.17, 3.17, 3.17]}, "guest_hirshfeld_moment_muB": 0.0, "guest_bader_charge_e": 1.3, "largest_move_of_a_sheet_atom_A": 0.08, "cell_moment_muB": {"r²SCAN+rVV10": 0.0, "HSE06+rVV10": 0.0, "rev-vdW-DF2": 0.0, "RPBE": 0.0}, "highest_filled_and_lowest_empty_level_from_the_upper_vacuum_eV": {"r²SCAN+rVV10": [-5.96, -4.02], "HSE06+rVV10": [-6.2, -3.87]}}, "structures": {"about": "Cartesian positions in Å, from r²SCAN+rVV10, of the guest and of 24 of the sheet's atoms about its way.", "cell": [[14.265, 8.236, 0.0], [-14.265, 8.236, 0.0], [0.0, 0.0, 17.0]], "empty": ["W 3.18 -0.07 0.00", "S 4.80 -0.94 -1.56", "S -3.12 1.80 1.54", "S -3.12 1.80 -1.54", "S 1.66 -0.96 1.56", "S 1.66 -0.96 -1.56", "W -1.53 2.79 0.00", "S 0.00 1.92 1.56", "S 0.00 1.91 -1.56", "S -1.59 4.62 -1.56", "W 1.53 2.79 0.00", "S 3.12 1.80 1.54", "S 3.12 1.80 -1.54", "S 1.59 4.62 -1.56", "W -1.65 -2.72 0.00", "S 0.00 -3.61 1.54", "S 0.00 -3.61 -1.54", "W 1.65 -2.72 0.00", "S 3.21 -3.69 1.56", "S 3.21 -3.69 -1.56", "S -3.21 -3.69 1.56", "W -3.18 -0.07 0.00", "S -1.66 -0.96 1.56", "S -1.66 -0.96 -1.56"], "landing_from_above": ["Mo 0.00 0.00 0.00", "W 3.17 -0.01 0.00", "S 4.76 -0.92 -1.56", "S -3.17 1.83 1.56", "S -3.17 1.83 -1.56", "S 1.59 -0.92 1.56", "S 1.59 -0.92 -1.56", "W -1.58 2.75 0.00", "S 0.00 1.83 1.56", "S 0.00 1.83 -1.56", "S -1.58 4.58 -1.56", "W 1.58 2.75 0.00", "S 3.17 1.83 1.56", "S 3.17 1.83 -1.56", "S 1.58 4.58 -1.56", "W -1.59 -2.74 0.00", "S 0.00 -3.66 1.56", "S 0.00 -3.66 -1.56", "W 1.59 -2.74 0.00", "S 3.17 -3.66 1.56", "S 3.17 -3.66 -1.56", "S -3.17 -3.66 1.56", "W -3.17 -0.01 0.00", "S -1.59 -0.92 1.56", "S -1.59 -0.92 -1.56"]}, "run_times": ["relaxation with r²SCAN+rVV10 in our DFT code (3 atoms): 5 s on 8 vCPUs (AMD EPYC).", "starting structures, relaxed by the learned potential PET-MAD-S 1.6 (80 atoms): 46 s on 4 vCPUs (AMD EPYC).", "r²SCAN+rVV10 relaxations in our DFT code, with searches for lower electronic states, 25 runs (80 to 81 atoms): 65 to 669 s each on 16 vCPUs (AMD EPYC, Intel Xeon).", "a search for resting places and paths, by the learned potential PET-MAD-S 1.6 (81 atoms): 189 s on 8 vCPUs (AMD EPYC).", "single points in our DFT code, with searches for lower electronic states, by r²SCAN+rVV10, rev-vdW-DF2, RPBE, 3 runs (1 to 81 atoms): 29 to 660 s each on 16 vCPUs (AMD EPYC).", "HSE06+rVV10 single point in our DFT code, started from r²SCAN+rVV10's, with searches for lower electronic states, 3 runs (1 to 81 atoms): 16 to 38 s each on one H200.", "r²SCAN+rVV10 relaxation of the solid metal in our DFT code (1 atoms): 9 s on 8 vCPUs (AMD EPYC)."]}